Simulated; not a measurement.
{"formula": "LiCrP2O7", "space_group": "P2_1", "property": "dielectric response", "method": {"name": "r²SCAN+U (U = 1 eV on Cr) finite displacements for the vibrations and the Born charges, by forces and Berry phases, and HSE06 perturbation theory for the electronic permittivity, at 0 K, in its magnetic order", "program": "dft", "known_error": "In our tests of this method on magnetic insulators in which HSE06 gave a value, most of them with a U, the electronic permittivity was typically 5% from the measured one (12 crystals, whose mean errors reached 10%), and the static one typically 7% (15, many measured at room temperature, whose mean errors reached 21%)."}, "notes": ["Perturbation theory here doesn't take r²SCAN with spin, so the electronic permittivity is HSE06's, on the same structure.", "The indices and the reflectance, at normal incidence, hold well below the gap and above the vibrations, and the polarisability is by Clausius and Mossotti's relation. A single permittivity is a mean over directions, and the single index and the reflectance follow from the mean electronic permittivity. The principal indices are listed lowest first, and the birefringence is their spread.", "Tensors have x along a and y in the plane of a and b, and a Born tensor is that of the atom at its site's listed position, with a row for each direction of the field. An element's sites are numbered in the structure's order.", "The listed frequencies are harmonic, at Γ and transverse, with each degenerate set given once. Stability away from Γ wasn't calculated.", "The static permittivity is for a cell that keeps its shape, so it leaves out any part from a piezoelectric strain.", "The remaining notes are on the crystal's structure and ground state.", "In our tests on oxides, the gap in r²SCAN with a U missed measured ones by 0.5 eV on average, and was about as often too wide as too narrow.", "r²SCAN+U can choose the wrong magnetic order, or give one to a crystal that really has none."], "caution": "The crystal's structure or ground state is in some doubt; see the notes after the results.", "structure": {"cell": {"a": 4.791, "b": 8.01, "c": 6.94, "beta": 108.9}, "sites": [["Li", "2a", 0.1782, 0, 0.1754], ["Cr", "2a", 0.2161, 0.3645, 0.2287], ["P", "2a", 0.2082, 0.0812, 0.5852], ["P", "2a", 0.4021, 0.6847, 0.0219], ["O", "2a", 0.0629, 0.5431, 0.3573], ["O", "2a", 0.1313, 0.1712, 0.3819], ["O", "2a", 0.1854, 0.8291, 0.9776], ["O", "2a", 0.2492, 0.5165, 0.0111], ["O", "2a", 0.3944, 0.9273, 0.5864], ["O", "2a", 0.3952, 0.183, 0.1067], ["O", "2a", 0.4022, 0.2159, 0.7463]], "relaxed_in": "r²SCAN+U (U = 1 eV on Cr)", "starting_structure": "a measured one from the Crystallography Open Database"}, "values": {"static_permittivity": 6.19, "electronic_permittivity": 2.82, "ionic_permittivity": 3.37, "refractive_index": 1.68, "principal_refractive_indices": [1.654, 1.676, 1.704], "birefringence": 0.05, "reflectance_below_the_gap": 0.064, "electronic_polarisability_Å3_per_formula_unit": 11.3, "static_permittivity_tensor": [[6.35, 0, 0.08], [0, 5.88, 0], [0.08, 0, 6.32]], "electronic_permittivity_tensor": [[2.89, 0, -0.05], [0, 2.81, 0], [-0.05, 0, 2.75]], "born_charges_e": [{"site": "Li", "mean": 1.11, "tensor": [[1.01, 0.04, 0.04], [-0.04, 1.14, 0.1], [0, 0.12, 1.19]]}, {"site": "Cr", "mean": 3.45, "tensor": [[3.72, -0.24, -0.15], [0.44, 3.58, 0.07], [-0.2, -0.09, 3.07]]}, {"site": "P1", "mean": 3.95, "tensor": [[4.13, -0.24, -0.26], [0.37, 3.61, -0.78], [0.07, -0.34, 4.11]]}, {"site": "P2", "mean": 3.85, "tensor": [[4.1, -0.2, -0.04], [0.4, 3.8, -0.77], [-0.16, -0.82, 3.64]]}, {"site": "O1", "mean": -1.77, "tensor": [[-2.63, 0.74, 0.66], [0.85, -1.46, -0.49], [0.54, -0.36, -1.21]]}, {"site": "O2", "mean": -1.87, "tensor": [[-1.11, -0.23, 0.35], [-0.33, -1.95, 1.19], [0.29, 1.11, -2.53]]}, {"site": "O3", "mean": -1.75, "tensor": [[-2.05, 0.73, -0.55], [0.69, -1.8, 0.36], [-0.61, 0.48, -1.4]]}, {"site": "O4", "mean": -1.75, "tensor": [[-1.52, -0.66, 0.17], [-0.75, -2.35, 0.54], [0.22, 0.7, -1.4]]}, {"site": "O5", "mean": -1.69, "tensor": [[-2.07, 0.86, -0.43], [0.75, -1.67, 0.35], [-0.46, 0.31, -1.33]]}, {"site": "O6", "mean": -1.77, "tensor": [[-2.3, 0.31, 0.84], [0.56, -1.51, -0.52], [0.92, -0.39, -1.51]]}, {"site": "O7", "mean": -1.76, "tensor": [[-1.28, -0.22, -0.62], [-0.24, -1.38, -0.56], [-0.6, -0.53, -2.64]]}], "infrared_active_frequencies_cm-1": [103, 111, 137, 167, 173, 176, 188, 200, 210, 222, 226, 233, 241, 260, 272, 277, 293, 298, 318, 322, 338, 342, 355, 370, 382, 391, 391, 400, 416, 421, 429, 440, 459, 479, 480, 508, 512, 538, 544, 549, 550, 569, 576, 584, 613, 619, 639, 761, 787, 940, 942, 1029, 1033, 1065, 1074, 1083, 1085, 1095, 1104, 1110, 1121, 1129, 1221], "permittivity_that_each_adds": [0.06, 0.03, 0.04, 0.0, 0.01, 0.06, 0.01, 0.01, 0.02, 0.01, 0.14, 0.01, 0.0, 0.06, 0.25, 0.03, 0.0, 0.01, 0.05, 0.0, 0.14, 0.01, 0.02, 0.19, 0.38, 0.12, 0.0, 0.01, 0.23, 0.06, 0.05, 0.0, 0.16, 0.0, 0.0, 0.0, 0.01, 0.05, 0.01, 0.15, 0.0, 0.01, 0.05, 0.02, 0.1, 0.01, 0.01, 0.03, 0.0, 0.01, 0.16, 0.0, 0.0, 0.15, 0.05, 0.01, 0.09, 0.03, 0.19, 0.01, 0.02, 0.01, 0.0], "other_optical_frequencies_cm-1": [], "highest_polar_longitudinal_frequency_cm-1": 1262}, "ground_state": {"method": "r²SCAN+U", "program": "dft", "energy_above_hull_meV_per_atom": 0, "magnetic_order": "ferromagnetic", "kind_of_order_is_decided_in_this_method": false}, "notes_on_the_results": {"notes": ["Of the 3.37 that the ions add to the mean permittivity, 0.38 comes from the vibration at 382 cm⁻¹ (kinetic energy 61% O, 26% Cr and 10% P). The lowest vibration that adds 0.1 or more is at 226 cm⁻¹ (55% O, 31% Li and 12% Cr), and adds 0.14. The polar vibrations' mean frequency, weighted by what each adds and taken over inverse squares, is 366 cm⁻¹. That leaves out those under 137 cm⁻¹, which together add only 0.09.", "The lowest optical vibration's kinetic energy is 60% O and 31% P, and the highest one's 59% O and 40% P.", "For comparison, the crystal was relaxed again and calculated wholly in PBEsol, with a U of 2.8 eV on Cr. Its volume there is 0.4% larger. Its gap on the k-mesh is then 2.57 eV. That gives a mean electronic permittivity of 3.18 and a static one of 6.65, with the lowest vibration at 101 cm⁻¹. That relaxation, and any run in PBEsol with phonons or Berry phases, count in this record's times, but not in its values.", "The remaining notes are on the crystal's structure and ground state.", "The magnetic order is undecided, since the lowest states are too close to rank with confidence.", "The gap depends on the order: in r²SCAN+U and on the same k-points, another state, with opposed spins and no net moment, has a gap that is 0.31 eV wider."]}, "run_times": {"this_property": ["r²SCAN+U finite-difference Γ-point phonons with their ground state (22 atoms, 40 k-points, spin-polarised): 7.3 min on 16 vCPUs (AMD EPYC).", "r²SCAN+U single point with Berry-phase polarisation, 67 runs (22 atoms, 60 k-points, spin-polarised): 13 to 22 s each on 16 vCPUs (AMD EPYC), summing to 19 min.", "HSE06 single point (22 atoms, 12 k-points, spin-polarised): 35 s on 16 vCPUs (AMD EPYC).", "HSE06 DFPT permittivity and Born charges with their ground state (22 atoms, 12 k-points, further k-points of its own for the field's response, spin-polarised): 4.4 min on 16 vCPUs (AMD EPYC).", "PBEsol+U single point (22 atoms, 40 k-points, spin-polarised): 31 s on 4 vCPUs (AMD EPYC).", "PBEsol+U single point (22 atoms, 144 k-points, spin-polarised): 23 s on 16 vCPUs (AMD EPYC).", "PBEsol+U relaxation (22 atoms, 40 k-points, spin-polarised, 7 steps): 18 s on 16 vCPUs (AMD EPYC).", "PBEsol+U single point with band energies, 3 runs (22 atoms, 144 k-points, spin-polarised): from 25 s (bands at 42 k-points) to 38 s (bands at 109 k-points) on 16 vCPUs (AMD EPYC), summing to 94 s.", "PBEsol+U DFPT Γ-point phonons, permittivity and Born charges with their ground state (22 atoms, 60 k-points, further k-points of its own for the field's response, spin-polarised): 2.8 min on 16 vCPUs (AMD EPYC).", "Together these used 9.8 vCPU-hours."]}}